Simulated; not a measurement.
{"material": "amorphous Si₇₁B₂₀Al₉ oxynitride with 20% N", "family": "silicate glasses and oxynitrides", "design": {"base": "Si", "second": "Al", "second_percent": 9, "third": "B", "third_percent": 20, "fourth": null, "fourth_percent": 0, "nitrogen": 20}, "nominal_atomic_percent": {"Al": 3.35, "B": 7.45, "N": 12.55, "O": 50.22, "Si": 26.43}, "method": "One cell of this glass, which learned potentials quenched from the melt and DFT then relaxed. One cell's values scatter about the glass's. Springs kept the hot anions from pairing. So fast a quench leaves more disorder than a real glass has, and the composition may really crystallise or unmix. VASP then calculated the cells in r²SCAN+rVV10 at one k-point, without spin. A cell counts as relaxed if no force is over 0.15 eV/Å. A learned potential proposes how the ions follow a strain or a field, and directions in which it slides are pinned. That can leave one cell's modulus a fifth too high. The moduli are Voigt's averages, an upper bound. Neighbours are counted within 1.32 times the cation's usual distance to its three nearest anions, and their means are over the cations. The mean bond length averages each kind of bond's median. The formation energy is from the elements' crystals and molecules, whose runs had their own cutoff and k-meshes, with no correction. The electrons' responses are plain r²SCAN's. The spectrum is of independent electrons on a finer mesh, with the empty bands raised by HSE06's shift. Tauc's line is fitted where α is 30,000 to 200,000 per cm, and no gap is given where it ends well below the cells' lowest transitions. The index is at 633 nm, from ε∞ in a finite field, with that spectrum's dispersion.", "check_against_measurements": {"summary": "Against measurements on dense films and bulk glasses of oxides and oxynitrides, this method's mean error, and its root-mean-square error in a change, were: density 1% low and 5% (45 cases); Young's modulus 18% low and 21% (29 cases); index 1% high and 3% (34 cases); dielectric constant κ 3% low and 37% (76 cases); Tauc gap 13% low and 23% (31 cases, and 1 with no value). Over amorphous materials of all sorts, they were 1% high and 2% for 50 bond lengths, and 1% high and 13% for 53 coordination numbers. No formation energy or thermal conductivity was compared.", "properties": {"density": {"bar": "met", "least_change_taken_as_resolved": "12%"}, "Young's modulus": {"bar": "missed, with an error in a change of 21% (23% among films), against a bar of 11% and 64% for predicting no change", "least_change_taken_as_resolved": "26%"}, "refractive index": {"bar": "missed, with an error in a change of 4.1% among films, against a bar of 3.5% and 19% for predicting no change", "least_change_taken_as_resolved": "7%"}, "dielectric constant κ": {"bar": "missed, with an error in a change of 37% (45% among films), against a bar of 15% and 90% for predicting no change", "least_change_taken_as_resolved": "45%"}, "Tauc gap": {"bar": "missed, with an error in a change of 23%, against a bar of 9% and 39% for predicting no change", "least_change_taken_as_resolved": "26%"}, "mean bond length": {"bar": "missed, with an error in a change of 2.7% among films, against a bar of 2% and 22% for predicting no change", "least_change_taken_as_resolved": "4%"}, "mean coordination number": {"bar": "missed, with an error in a change of 13% (15% among films), against a bar of 10% and 69% for predicting no change", "least_change_taken_as_resolved": "17%"}}}, "caution": "Some of these results are doubtful; see the notes after them.", "atoms_in_the_cell": {"Al": 3, "B": 7, "N": 12, "O": 49, "Si": 26}, "density_g_per_cm3": 2.488, "youngs_modulus_gpa": 92.587, "mean_coordination": 3.806, "mean_bond_length_angstrom": 1.624, "formation_energy_ev_per_atom": -2.428, "static_dielectric_constant": 4.982, "refractive_index": 1.609, "tauc_gap_ev": 5.78, "bulk_modulus_gpa": 66.607, "shear_modulus_gpa": 36.5, "electronic_dielectric_constant": 2.549, "hse06_gap_between_levels_at_gamma_ev": 5.329, "failures": [], "structure_from_the_learned_potential": {"cubic_cell_side_angstrom": 10.728, "positions_angstrom": {"Al": [[9.825, 9.266, 1.284], [8.78, 3.639, 2.297], [9.531, 6.368, 10.014]], "B": [[7.153, 10.27, 4.847], [9.344, 9.001, 9.041], [8.286, 0.019, 0.009], [1.369, 1.443, 10.173], [6.875, 2.233, 10.377], [7.261, 0.803, 8.548], [7.496, 10.369, 2.43]], "N": [[5.115, 9.318, 10.439], [6.515, 6.777, 3.605], [1.665, 0.305, 9.68], [1.091, 2.654, 0.087], [5.034, 4.252, 2.651], [9.108, 9.658, 10.326], [3.58, 4.086, 4.885], [2.259, 10.277, 4.064], [7.493, 0.949, 10.009], [6.082, 0.081, 8.086], [2.172, 2.56, 6.083], [0.363, 9.998, 2.46]], "O": [[3.26, 6.317, 3.944], [8.397, 0.059, 1.464], [6.859, 3.22, 9.401], [10.22, 3.701, 3.243], [0.778, 4.782, 5.363], [6.175, 2.439, 0.804], [0.173, 6.237, 3.336], [6.728, 0.612, 5.535], [9.155, 3.148, 0.711], [7.956, 5.626, 9.811], [5.015, 6.967, 5.919], [6.871, 8.987, 5.264], [2.711, 5.703, 6.624], [9.869, 2.861, 8.964], [4.257, 10.496, 5.924], [7.882, 10.538, 3.709], [6.373, 9.671, 2.103], [8.021, 1.492, 7.65], [8.907, 8.006, 2.598], [4.382, 7.869, 1.487], [6.983, 7.431, 0.936], [5.845, 8.127, 8.112], [0.182, 1.051, 4.581], [3.655, 9.696, 8.313], [2.763, 8.235, 5.737], [2.313, 4.272, 2.362], [10.341, 7.368, 0.765], [10.627, 5.052, 10.266], [6.501, 4.233, 5.156], [10.153, 2.626, 6.429], [8.631, 5.661, 2.062], [7.353, 6.425, 6.528], [3.683, 3.05, 0.589], [4.609, 8.763, 4.061], [8.223, 4.082, 7.16], [5.563, 4.92, 0.092], [9.431, 9.739, 7.849], [8.986, 5.292, 4.907], [5.006, 2.129, 4.233], [1.165, 8.894, 7.931], [3.06, 10.112, 1.404], [4.791, 2.102, 6.727], [0.773, 0.455, 7.007], [7.398, 3.019, 3.081], [2.13, 1.607, 2.283], [5.728, 5.472, 8.295], [10.672, 9.287, 5.432], [9.538, 7.682, 8.926], [2.416, 8.48, 10.208]], "Si": [[7.754, 4.97, 5.892], [9.04, 2.755, 7.596], [3.583, 8.901, 0.498], [3.451, 9.498, 4.933], [2.267, 2.942, 1.373], [0.675, 1.702, 5.996], [6.003, 6.739, 7.344], [5.879, 7.895, 4.576], [3.554, 4.787, 3.348], [6.598, 4.845, 9.56], [5.113, 3.682, 1.032], [5.2, 9.497, 8.768], [9.946, 6.745, 2.19], [10.324, 3.486, 10.382], [5.828, 8.55, 1.045], [5.48, 0.63, 6.575], [0.507, 10.22, 4.201], [2.209, 4.292, 5.863], [3.888, 2.51, 5.422], [10.404, 4.923, 4.235], [6.033, 3.395, 3.816], [0.095, 9.713, 7.024], [3.336, 6.747, 5.536], [2.173, 9.589, 8.992], [7.533, 6.938, 2.391], [1.988, 10.714, 2.413]]}}, "structure_relaxed_by_dft": {"cubic_cell_side_angstrom": 10.707, "positions_angstrom": {"Al": [[9.807, 9.264, 1.27], [8.765, 3.621, 2.298], [9.51, 6.36, 9.993]], "B": [[7.155, 10.245, 4.852], [9.318, 8.975, 9.003], [8.276, 0.016, 10.703], [1.342, 1.432, 10.16], [6.878, 2.227, 10.365], [7.25, 0.806, 8.528], [7.495, 10.35, 2.43]], "N": [[5.097, 9.288, 10.418], [6.501, 6.749, 3.607], [1.598, 0.277, 9.675], [1.083, 2.651, 0.095], [5.031, 4.24, 2.652], [9.091, 9.632, 10.287], [3.571, 4.076, 4.865], [2.252, 10.25, 4.052], [7.484, 0.948, 9.984], [6.067, 0.084, 8.074], [2.17, 2.546, 6.063], [0.369, 9.971, 2.443]], "O": [[3.244, 6.317, 3.944], [8.403, 0.043, 1.459], [6.854, 3.213, 9.382], [10.215, 3.696, 3.227], [0.774, 4.781, 5.362], [6.189, 2.439, 0.823], [0.183, 6.232, 3.325], [6.724, 0.616, 5.527], [9.12, 3.127, 0.708], [7.939, 5.621, 9.785], [5.006, 6.951, 5.911], [6.862, 8.964, 5.273], [2.711, 5.688, 6.618], [9.863, 2.861, 8.94], [4.237, 10.522, 5.912], [7.888, 10.501, 3.71], [6.359, 9.671, 2.1], [8.003, 1.499, 7.625], [8.89, 7.992, 2.601], [4.369, 7.841, 1.492], [6.98, 7.428, 0.937], [5.825, 8.121, 8.089], [0.167, 1.043, 4.565], [3.626, 9.684, 8.299], [2.768, 8.238, 5.749], [2.315, 4.275, 2.35], [10.314, 7.371, 0.754], [10.598, 5.045, 10.275], [6.474, 4.23, 5.161], [10.135, 2.62, 6.41], [8.618, 5.645, 2.057], [7.346, 6.429, 6.516], [3.685, 3.031, 0.581], [4.61, 8.761, 4.065], [8.215, 4.091, 7.151], [5.552, 4.91, 0.095], [9.385, 9.708, 7.801], [8.964, 5.286, 4.888], [4.994, 2.112, 4.224], [1.14, 8.855, 7.912], [3.063, 10.095, 1.39], [4.806, 2.135, 6.727], [0.775, 0.429, 6.972], [7.401, 3.002, 3.107], [2.137, 1.605, 2.285], [5.712, 5.457, 8.27], [10.636, 9.245, 5.396], [9.517, 7.655, 8.891], [2.401, 8.442, 10.186]], "Si": [[7.736, 4.969, 5.881], [9.024, 2.756, 7.576], [3.57, 8.869, 0.495], [3.449, 9.499, 4.93], [2.267, 2.936, 1.368], [0.675, 1.692, 5.977], [5.994, 6.732, 7.33], [5.872, 7.877, 4.57], [3.554, 4.79, 3.339], [6.581, 4.834, 9.539], [5.11, 3.668, 1.037], [5.177, 9.487, 8.752], [9.931, 6.738, 2.178], [10.299, 3.475, 10.369], [5.813, 8.54, 1.052], [5.477, 0.654, 6.57], [0.499, 10.192, 4.177], [2.204, 4.282, 5.853], [3.887, 2.506, 5.418], [10.386, 4.919, 4.226], [6.022, 3.382, 3.817], [0.078, 9.674, 6.99], [3.324, 6.745, 5.536], [2.144, 9.556, 8.975], [7.517, 6.926, 2.395], [1.989, 10.688, 2.4]]}}, "notes_on_the_results": {"known_limit": "Over the 6 cells of amorphous Si₇₁B₂₀Al₉ oxynitride with 20% N, 8 of the 45 B atoms have only two neighbours. The learned potential's fast quench often leaves such atoms, so boron's coordination here, and the properties that depend on it, needn't be a real glass's."}, "run_times": ["melt and quench on the learned potential PET-MAD-S 1.6 (with VASP's single points, to correct its pressure), 6 runs (97 to 102 atoms): 5,637 to 6,289 s each on 4 vCPUs (AMD EPYC).", "r²SCAN+rVV10 relaxation in VASP, 6 runs (97 to 102 atoms): 391 to 486 s each on 16 vCPUs (AMD EPYC, Intel Xeon).", "r²SCAN response to a field in VASP, 4 runs (97 to 102 atoms): 910 to 1,574 s each on 16 vCPUs (AMD EPYC, Intel Xeon).", "r²SCAN+rVV10 force constants in VASP, 4 runs (97 to 102 atoms): 367 to 844 s each on 16 vCPUs (AMD EPYC, Intel Xeon).", "r²SCAN+rVV10 elastic constants in VASP, 6 runs (97 to 102 atoms): 549 to 1,140 s each on 16 vCPUs (AMD EPYC, Intel Xeon).", "HSE06 levels in VASP, 4 runs (97 to 102 atoms): 89 to 157 s each on 16 vCPUs (AMD EPYC, Intel Xeon).", "r²SCAN optical spectrum in VASP, 4 runs (97 to 102 atoms): 357 to 604 s each on 16 vCPUs (AMD EPYC, Intel Xeon).", "r²SCAN response to a field in VASP (again, by damped steps, as the Born charges had missed their sum rule), 2 runs (97 to 102 atoms): 844 to 2,938 s each on 16 vCPUs (AMD EPYC, Intel Xeon)."]}